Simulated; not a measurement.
{"formula": "Ba2Ag2ThSe5", "space_group": "C2/m", "property": "lattice thermal conductivity", "of": {"temperature_K": 600}, "method": {"name": "the phonons' Boltzmann equation with three-phonon, four-phonon and isotope scattering, and wave-like tunnelling between branches, on forces from r²SCAN+rVV10", "program": "The DFT code, phono3py 4.13 and FourPhonon 1.3, with our own scripts for the force constants", "known_error": "In our tests near 300 K, some in PBEsol, crystals that were too anharmonic for this method or had imaginary modes came out at 0.3 to 4 times the measured value."}, "notes": ["The crystal is taken as perfectly ordered, and any mixing of its elements on one kind of site, as in a solid solution, would usually lower the conductivity, and greatly if their masses differ widely.", "An element's sites are numbered in the order in which the structure lists them.", "Wavevectors q are in the reciprocal axes of the conventional cell.", "The vibrations are calculated without spin–orbit coupling, which can shift them with such heavy atoms.", "The remaining notes are on the crystal's structure and ground state.", "r²SCAN+rVV10 puts Cu's and Ag's filled d levels too high, so such a compound's gap is typically 0.6 to 1.1 eV too narrow, and can close."], "caution": "Some of these results are doubtful; see the notes after them.", "values": {"conductivity_W_per_m_K": null}, "structure": {"cell": {"a": 14.374, "b": 4.391, "c": 10.209, "beta": 117.76}, "sites": [["Ag", "4i", 0.4297, 0, 0.6944], ["Ba", "4i", 0.1677, 0, 0.7091], ["Th", "2a", 0, 0, 0], ["Se", "2d", 0, 0.5, 0.5], ["Se", "4i", 0.1684, 0, 0.302], ["Se", "4i", 0.383, 0, 0.0556]], "relaxed_in": "r²SCAN+rVV10", "starting_structure": "a calculated one, made by putting other elements into a structure from the Materials Project or the Crystallography Open Database and relaxing it with the learned potential PET-OMat"}, "ground_state": {"method": "r²SCAN+rVV10", "program": "dft", "energy_above_hull_meV_per_atom": 0, "magnetic_order": "none"}, "notes_on_the_results": {"notes": ["The conductivity isn't settled, since in displacements as large as thermal motion's at 600 K the cubic forces are 31.0% of the harmonic ones, and we trust force constants of the lattice at rest only up to 30%. The fitted force constants give no imaginary phonon.", "Its phonons' widths are on average 8.8% of their frequencies, where we trust this perturbation theory only up to 8%. The solution itself came to 0.57 W/(m K), as a mean over directions. That and the figures below may be far off, and count as no values. In our tests, crystals that were too anharmonic mostly came out at 0.4 to 0.9 times their measured conductivities, but CuI at 4 times. The force constants were fitted to the forces in 142 randomly displaced supercells, with Born charges found by perturbation theory with r²SCAN.", "By direction, the solution came to 0.50 W/(m K) along a, 0.80 along b and 0.38 along c, and its principal values are 0.38, 0.54 and 0.80. The lowest lies along c.", "The heat capacity is 1.44 MJ/(m³ K). In displacements as large as classical thermal motion's, the cubic forces are 31% of the harmonic ones. The strongest bonds set that figure, which says little of a loosely held atom. Over all the modes, most of which carry little heat, the phonons' widths are on average 8.8% of their frequencies. Four-phonon collisions make 21% of the scattering of those that carry the heat.", "Half of the heat is carried by phonons below 26 cm⁻¹, and nine tenths below 75, in a spectrum that reaches 206. Half is carried by free paths of over 10 nm, in modes that hold 0.72% of the heat capacity. Half is carried by phonons that are faster than 1.5 km/s, and half by those that live longer than 5.9 ps. These medians follow whichever modes still carry the heat, so more scattering can raise them. Those figures are of the mean over directions. In the worst one, half of the heat is carried by modes that hold 0.19% of the heat capacity, and the carriers' velocities have a median component that way of 1.0 km/s, and their lifetimes a median of 9.5 ps. In the best, those are 0.90%, 1.3 km/s and 3.7 ps.", "By frequency, in steps of 10 cm⁻¹ from zero, the shares of the heat are 7, 29, 22, 12, 10, 5, 4, 4, 2 and 1%, with 4% above 100. By branch, counted from the lowest at each wavevector, the first 6 carry 21, 28, 23, 4, 4 and 2%, and the other 24 together 18%.", "These are the 8 modes with the largest shares of the heat on this mesh of 1,050 wavevectors, each with its number of equivalent wavevectors, its frequency, speed and lifetime, and their joint share: branch 3 at q = (0, 0, 1/7), ×2, 15 cm⁻¹, 2.8 km/s, 29 ps, 2.8%; branch 3 at q = (0, 1/15, 0), ×2, 19 cm⁻¹, 3.7 km/s, 15 ps, 2.6%; branch 3 at q = (1/5, 0, −1/7), ×2, 17 cm⁻¹, 3.0 km/s, 23 ps, 2.5%; branch 3 at q = (1/5, 0, 0), ×2, 17 cm⁻¹, 3.0 km/s, 19 ps, 2.1%; branch 3 at q = (0, 1/15, 1/7), ×4, 24 cm⁻¹, 3.3 km/s, 9.0 ps, 2.1%; branch 2 at q = (1/5, 1/15, 0), ×4, 14 cm⁻¹, 1.9 km/s, 26 ps, 1.9%; branch 3 at q = (1/5, 1/15, −1/7), ×4, 25 cm⁻¹, 3.3 km/s, 7.3 ps, 1.7%; branch 1 at q = (1/5, 0, 0), ×2, 8 cm⁻¹, 1.7 km/s, 46 ps, 1.6%. The modes nearest Γ also stand for the longer waves that the mesh misses, so their shares, and those of the lowest frequencies, depend on the mesh. The four-phonon rates are sampled at random, so the lifetime and share of a mode that is scattered mostly that way can be far off.", "It would be 21% higher without four-phonon scattering, the same with one isotope of each element, and 1% lower by relaxation times, which treat every collision as resisting the flow. Tunnelling between modes gives 28% of it, or 0.16 W/(m K), which is left out of the shares of the heat above. Our own correction for the longest sound waves, which phono3py's mesh samples poorly, gives 10% of the conductivity. In grains of 100 nm, whose walls scatter every phonon, it is 0.50 W/(m K), or 88% as much. That includes 0.16 W/(m K) of tunnelling, which was calculated again with the walls' scattering added to the modes' widths. Of the heat in those grains, tunnelling aside, half is carried below 30 cm⁻¹ and nine tenths below 79, and the lowest three branches carry 67%. With tunnelling, the conductivity within such a grain is 0.43 W/(m K) along a, 0.73 along b and 0.32 along c. Tunnelling isn't calculated again for the mean values without four-phonon scattering and with one isotope of each element, but is held at 0.16 W/(m K).", "By the fitted force constants, the lowest optical mode at Γ is 38 cm⁻¹, with 42% of its kinetic energy on Ag, 37% on Ba and 22% on Se (15% on Se2); and the lowest mode of the waves that double the cell, at q = (0, 0, 1/2), is 24 cm⁻¹, moving the atoms mostly along a, with 30% of its kinetic energy on Ba, 29% on Se (19% on Se3 and 10% on Se2), 24% on Th and 16% on Ag. Under 40 cm⁻¹ the fit can be off by tens of cm⁻¹, and can hide a weak instability. A mode can be low because its atoms are heavy, so these shares needn't show which atom is held most loosely.", "At 600 K its phonons are strongly damped. Heat then also shifts their frequencies, which is left out, and can change the value by a third or more.", "A separate calculation of its harmonic spectrum, by frozen waves, found no imaginary mode at its own wavevectors."]}, "run_times": {"this_property": ["Drawing of randomly displaced supercells: 2 s on 4 vCPUs (AMD EPYC).", "r²SCAN+rVV10 single point, 146 runs: from 8 s (30 atoms, 8 k-points) to 76 s (50 atoms, 2×2×2 k-mesh) on 16 vCPUs (Intel Xeon), summing to 59 min.", "r²SCAN DFPT permittivity and Born charges with their ground state (10 atoms, 54 k-points, further k-points of its own for the field's response): 5.5 min on 4 vCPUs (Intel Xeon Platinum 8259CL).", "phono3py and FourPhonon, phonon Boltzmann transport with three-phonon scattering and randomly sampled four-phonon processes, after a fit of force constants to given forces (10 atoms, 1,050 three-phonon q-points): 5.5 min on 16 vCPUs (AMD EPYC).", "Together these used 18 vCPU-hours."]}}